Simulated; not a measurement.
{"formula": "KScMo2O8", "space_group": "P-3m1", "property": "surface energy and band edges", "of": {"face": "(1 0 -1 0)", "termination": "O (out of MoO2), with MoO (out of MoO2) at 1.69 Å and 2 O at 2.53 Å beneath it as cut"}, "method": {"name": "r²SCAN on a slab, with HSE06 for the band edges that are marked so", "program": "dft", "known_error": "In our tests on ten faces, ionisation energies were on average 0.4 eV off in HSE06 and 0.8 in r²SCAN, and up to 1.1 and 1.7 too low (MgO), and seven faces' affinities 0.3 and 0.4 eV off on average, and up to 0.9 and 1.2; the surface energy is untested."}, "notes": ["The band edges are the crystal's own, and leave out the face's states in the gap.", "The cut isn't flat, but goes round some atoms.", "The cut breaks 9.6 K–O (2.85 to 3.34 Å) and 4.8 Sc–O (2.09 Å) bonds per nm², for the two new faces together.", "The slab is bare and stoichiometric. A learned potential (PET-OMat) chose its cut and starting positions, from which r²SCAN relaxed it, with its middle held. A reconstruction may have been missed.", "The remaining notes are on the crystal's structure and ground state.", "In a wide-gap oxide of Ti, V, Nb, Ta, Mo or W, the gap in r²SCAN is typically 0 to 15% below the measured edge of absorption, by our tests."], "structure": {"cell": {"a": 5.793, "c": 7.171}, "sites": [["K", "1a", 0, 0, 0], ["Sc", "1b", 0, 0, 0.5], ["Mo", "2d", "1/3", "2/3", 0.2441], ["O", "2d", "1/3", "2/3", 0.0042], ["O", "6i", 0.1652, 0.8348, 0.3232]], "relaxed_in": "r²SCAN", "starting_structure": "a calculated one from the Materials Project", "slab": {"atoms": 48, "thickness_A": 20.1, "surface_cell": {"a": 5.79, "b": 7.17, "gamma": 90.0}}}, "values": {"surface_energy_J_per_m2": 0.58, "ionisation_energy_eV": 9.44, "electron_affinity_eV": 5.33, "ionisation_energy_hse06_eV": 10.24, "electron_affinity_hse06_eV": 5.05, "gap_at_face_eV": 3.12, "filled_surface_states_above_valence_top_eV": 0.98, "tensile_surface_stress_averaged_over_directions_N_per_m": 0.2, "outer_atoms_move_out_from_slab_middle_A": {"O": -0.12}}, "ground_state": {"method": "r²SCAN", "program": "dft", "energy_above_hull_meV_per_atom": 0, "magnetic_order": "none"}, "run_times": {"this_property": ["The learned potential PET-OMat, first guess at the structure, which DFT may not use (12 atoms): 11 s on 4 vCPUs (AMD EPYC).", "The learned potential PET-OMat, screening and relaxations of candidate slabs, 3 runs (at most 128 atoms): from 1.7 min (1 face) to 14 min (12 faces) on 16 vCPUs (AMD EPYC), summing to 19 min.", "r²SCAN relaxation in a fixed cell, 6 runs (cell with vacuum): from 16 s (36 atoms, 9 k-points, 8 steps) to 47 s (72 atoms, 6 k-points, 8 steps) on 16 vCPUs, summing to 3.2 min.", "r²SCAN single point, 7 runs (cell with vacuum): from 8 s (36 atoms, 12 k-points) to 38 s (72 atoms, 8 k-points) on 16 vCPUs, summing to 2.4 min.", "r²SCAN single point, 5 runs: from 16 s (24 atoms, 32 k-points) to 51 s (48 atoms, 3 k-points, cell with vacuum) on 4 vCPUs, summing to 2.5 min.", "r²SCAN single point with band energies, 3 runs (cell with vacuum): from 26 s (48 atoms, 12 k-points, bands at 22 k-points) to 61 s (72 atoms, 8 k-points, bands at 18 k-points) on 16 vCPUs (AMD EPYC), summing to 2.4 min.", "r²SCAN single point with band energies (12 atoms, 36 k-points, bands at 1 k-point): 5 s on 4 vCPUs (AMD EPYC).", "HSE06 single point with band energies (12 atoms, 36 k-points, bands at 1 k-point): 8 s on 16 vCPUs (AMD EPYC).", "HSE06 single point, 3 runs (cell with vacuum): from 26 s (36 atoms, 6 k-points) to 65 s (48 atoms, 6 k-points) on 16 vCPUs (AMD EPYC), summing to 2.2 min.", "Together these used 7.9 vCPU-hours.", "These runs were for 3 cuts of its faces together."]}}